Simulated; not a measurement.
{"formula": "MnTiS4", "space_group": "P2/m", "property": "refractive index and optical absorption", "method": {"name": "r²SCAN+rVV10 by independent particles, moved to HSE06's gap, without excitons, local fields, phonons or spin–orbit coupling", "program": "dft", "known_error": "We have no test on magnets, and in our tests on 54 other crystals with direct gaps over 1.2 eV, it missed the refractive index measured below the gap by 3% on average."}, "notes": ["HSE06 can hold up moments and open a false gap in a compound that is really a metal, as many with one d electron or a mixed valence are.", "The onsets share the error of HSE06's gap. In our tests on 44 magnetic insulators of 3d metals, HSE06 missed the measured gap, mostly an edge of absorption, by 0.7 eV on average, and was usually too wide.", "The remaining notes are on the crystal's structure and ground state.", "r²SCAN+rVV10 can choose the wrong magnetic order, or give one to a crystal that really has none."], "caution": "Some of these results are doubtful; see the notes after them.", "structure": {"cell": {"a": 5.794, "b": 3.376, "c": 6.183, "beta": 107.85}, "sites": [["Mn", "1a", 0, 0, 0], ["Ti", "1e", 0.5, 0.5, 0], ["S", "2m", 0.2486, 0, 0.7627], ["S", "2n", 0.2314, 0.5, 0.2312]], "relaxed_in": "r²SCAN+rVV10", "starting_structure": "a calculated one from the Alexandria database"}, "values": {"refractive_index_at_long_wavelengths": 3.77, "electronic_permittivity": 14.2, "refractive_index_at_589_nm": 3.45, "refractive_index_at_589_nm_by_polarisation": {"along b": 3.38, "at 48° from c": 3.3, "at 30° from a": 3.82}, "birefringence_at_long_wavelengths": 1.258, "birefringence_at_589_nm": 0.52, "abbe_number": null, "onset_of_direct_absorption_at_1_per_μm_eV": 0.99, "onset_above_band_gap_eV": 0.52, "onset_of_direct_absorption_at_10_per_μm_eV": 1.18, "direct_absorption_at_589_nm_per_μm": 30, "efficiency_of_an_ideal_solar_cell_0.5_μm_thick_by_direct_absorption_percent": 10.2}, "ground_state": {"method": "r²SCAN+rVV10", "program": "dft", "energy_above_hull_meV_per_atom": 32, "magnetic_order": "antiferromagnetic"}, "notes_on_the_results": {"notes": ["Every transition is moved up by 0.54 eV, which makes the least direct gap 0.71 eV, as in HSE06. The band gap in HSE06 is 0.48 eV, and without phonons nothing is absorbed between the two.", "The transition across r²SCAN+rVV10's least direct gap is forbidden or nearly so: its Kane energy 2|p|²/m is under 0.01 eV. The first transition at that point whose mean Kane energy is 1 eV or more lies 0.40 eV higher.", "Some polarisation reaches 1 per μm at 0.80 eV, and at 1.22 eV all of them do, a spread of 0.41 eV. The first polarisation lies along b and the last perpendicular to the ab plane, 90° apart.", "Up to 8 eV, the mean ε₂, smoothed, has peaks of 13 at 1.7 eV, 12 at 2.8 eV and 11 at 5.0 eV.", "Light of 589 nm lies above the direct gap, so the index there is the real part of a complex one, which we haven't tested and which can change fast with the wavelength. The mean index doesn't rise from 656 nm to 486, where it is 3.51 and 3.40, so it has no Abbe number.", "Sunlight (AM1.5G) offers 66.8 mA/cm² above the band gap of 0.48 eV, of which a film 500 nm thick on a mirror, with no reflection at its front, absorbs 51.1 by direct transitions. With only the radiative loss of a perfect absorber with that gap, a film's efficiency would be 10.2%. That is as uncertain as the absorption near the edge.", "The shift exceeds the gap that it corrects, so the strength of the absorption near the edge is uncertain. Where that absorption is strong, the index is uncertain too, even at long wavelengths. In a magnet one shift for all transitions is crude, and those within an ion's own shell, which colour many such crystals, are missing. Local fields would lower the index and the absorption most for light polarised perpendicular to its layers. In our tests on four layered semiconductors, that index less the one within the layers was 0.2 to 0.6 too high, so a large birefringence may be half the real one, and a small one many times too small or of the wrong sign.", "The remaining notes are on the crystal's structure and ground state.", "Calculated moments can open a gap as narrow as this crystal's in one that is really a metal, as r²SCAN's do in TaSe₂, though a real gap may also be wider."]}, "run_times": {"this_property": ["HSE06 single point with band energies, 2 runs (12 atoms, 30 k-points, spin-polarised): 35 s (bands at 11 k-points) and 42 s (bands at 5 k-points) on 16 vCPUs (AMD EPYC).", "PBEsol+U single point, 6 runs (12 atoms, 12 k-points, spin-polarised): 7 to 16 s each on 4 vCPUs (AMD EPYC), summing to 56 s.", "PBEsol+U search for the lowest filling of the orbitals (12 atoms, 12 k-points, spin-polarised, light settings): 20 s on 4 vCPUs (AMD EPYC).", "HSE06 single point with band energies (12 atoms, 30 k-points, bands at 11 k-points, spin-polarised): 4.7 min on 16 vCPUs (AMD EPYC).", "r²SCAN+rVV10 single point with independent-particle optics, 2 runs (12 atoms, 384 k-points, spin-polarised): 31 s (1 k-point for the optics, 35 empty bands) and 23 min (66 empty bands) on 16 vCPUs (AMD EPYC).", "Together these used 7.9 vCPU-hours."]}}